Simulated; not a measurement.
{"formula": "NdAuPb", "space_group": "P6_3/mmc", "property": "electric field gradients and quadrupole couplings", "method": {"name": "r²SCAN", "program": "our DFT code", "known_error": "These runs use's own PAW data, which differ from the ground state's."}, "notes": ["The gradients are for atoms at rest. Vzz is the tensor's principal value of largest size. A coupling is the size of eQVzz/h, for the isotope's tabulated quadrupole moment Q (Stone, IAEA, INDC(NDS)-0833, 2021).", "Spin–orbit coupling is left out, which can move the gradients at and beside Au and Pb. In our tests it moved some heavy elements' by next to nothing, and Bi's in Bi₂Se₃ by over half.", "We haven't compared a gradient at Pb with measurement, so the known error doesn't cover it.", "In our tests on five metals of lanthanides with 4f in the core, each relaxed in both codes, our DFT code's and VASP's gradients at atoms other than the lanthanide and Pt differed by up to a quarter, and small ones and their asymmetries by more.", "Any hyperfine field from the 4f moments of Nd is left out.", "The remaining notes are on the crystal's structure and ground state.", "A real form can lie above another if it is made at high pressure or temperature. DFT can also misrank two forms, as r²SCAN puts rutile above anatase, and hcp Co above bcc.", "Nd is calculated as trivalent, with its 4f electrons held in the core, so their moment and levels are left out. Its PAW file is pslibrary's, regenerated with an added f projector that was set by agreement with VASP.", "The ground state's values with spin–orbit coupling are our DFT code's without it, plus the changes that VASP finds in r²SCAN, since our DFT code can't add it with our PAW files that hold 4f electrons in the core."], "caution": "Some of these results are doubtful; see the notes after them.", "values": {"sites": {"Nd": {"Vzz_1e21_V_per_m2": null}, "Au": {"Vzz_1e21_V_per_m2": 20.0, "asymmetry": 0.0, "Vzz_axis": "along c", "isotope": "197Au", "quadrupole_coupling_size_MHz": 265, "highest_NQR_line_MHz": 133}, "Pb": {"Vzz_1e21_V_per_m2": -10.7, "asymmetry": 0.0}}}, "structure": {"cell": {"a": 4.809, "c": 7.895}, "sites": [["Nd", "2a", 0, 0, 0], ["Au", "2c", "1/3", "2/3", 0.25], ["Pb", "2d", "1/3", "2/3", 0.75]], "relaxed_in": "r²SCAN", "starting_structure": "a calculated one from the Materials Project"}, "ground_state": {"method": "r²SCAN", "program": "our DFT code", "energy_above_hull_meV_per_atom": 150, "magnetic_order_without_4f_moments": "none"}, "notes_on_the_results": {"notes": ["In 10²¹ V/m², Vzz comes out as +0.61 (asymmetry 0.00) at Nd. That isn't given as a value, since the 4f electrons are frozen as a round shell, which leaves out their own gradient.", "By Löwdin's projections in our DFT code, Au's d orbitals hold 9.66 electrons, and dxy + dx²−y² − (dxz + dyz)/2 − dz² is −0.08, with z along the axis of Vzz. These counts move charge from anions to cations, so they compare only between sites with like neighbours, and to about 0.03 electron. A positive imbalance makes Vzz more positive, but uneven p orbitals, which aren't counted, often outweigh it.", "The gradient at Au is less sure than the known error says. Those of linear gold(I) were 11 to 38% too small, and those of square-planar gold(III) up to 1.9 mm/s off, most of all where the measured one is near zero.", "At Pb, a coarser mesh of k-points may change the gradient by up to a quarter, or by 0.04 × 10²¹ V/m² where it is small.", "The remaining notes are on the crystal's structure and ground state.", "The crystal lies 150 meV per atom above another structure of this formula, one built by analogy with a form of GdAuPb, in space group F-43m."]}, "run_times": {"this_property": ["Our DFT code, r²SCAN single point with electric field gradients (6 atoms, 3,179 k-points): 44 s on 4 vCPUs (Intel Xeon).", "Our DFT code, r²SCAN single point with electric field gradients on a coarser k-mesh as a check (6 atoms, 1,352 k-points): 21 s on 4 vCPUs (Intel Xeon).", "Our DFT code, r²SCAN single point (6 atoms, 700 k-points, spin-polarised): 41 s on 4 vCPUs (AMD EPYC).", "Together these used 7.1 vCPU-minutes."]}}